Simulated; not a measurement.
{"formula": "Mg2Ni4Si3", "space_group": "Cmce", "property": "relaxed structure and formation energy", "method": {"name": "r²SCAN", "program": "dft", "known_error": "On alloys and other crystals with few anions or none in our tests, it missed measured formation enthalpies by 0.05 eV per atom and volumes by 1.5% on average. Its competing phases and elements may have used any of our builds. Put on one zero, their energies agreed within 0.13 meV per atom in nine of ten, but about one magnetic run in fifty ended in another state."}, "notes": ["A learned potential took the relaxation's first steps, and DFT finished it. No distortion of lower symmetry was looked for, except any that an order of spins or orbitals brings, so the crystal may be unstable against one.", "The hull is built from a list of measured and predicted phases of these elements, in the same method. Most of those were relaxed by a learned potential and then loosely by DFT, which in a few left the potential's cell as it was.", "In our tests the cohesive energies of 22 transition metals missed by 0.4 eV per atom on average, and a compound carries its elements' errors in proportion.", "The states at the Fermi level are averaged over about 0.1 eV.", "A label such as Ni1 counts that element's sites, in the structure's order.", "The formation energy is relative to hcp Mg, ferromagnetic fcc Ni and diamond Si.", "Our list of phases has no other structure of this formula, so none was compared."], "structure": {"cell": {"a": 5.016, "b": 13.758, "c": 6.673}, "sites": [["Mg", "8f", 0, 0.0951, 0.398], ["Ni", "8e", 0.25, 0.4295, 0.25], ["Ni", "8f", 0, 0.176, 0.0154], ["Si", "4a", 0, 0, 0], ["Si", "8e", 0.25, 0.2624, 0.25]], "relaxed_in": "r²SCAN", "before_relaxation": {"source": "a calculated one from the Alexandria database", "space_group": "Cmce", "cell": {"a": 5.055, "b": 13.909, "c": 6.731}, "sites": [["Mg", "8f", 0, 0.0954, 0.3984], ["Ni", "8e", 0.25, 0.43, 0.25], ["Ni", "8f", 0, 0.176, 0.0169], ["Si", "4a", 0, 0, 0], ["Si", "8e", 0.25, 0.263, 0.25]]}}, "values": {"formation_energy_eV_per_atom": -0.452, "energy_above_hull_meV_per_atom": 24, "cohesive_energy_eV_per_atom": 4.46, "band_gap_eV": 0.0, "states_at_fermi_level_per_eV_per_atom": 0.41, "unenhanced_sommerfeld_coefficient_mJ_per_K2_per_mol_of_atoms": 0.96, "density_g_per_cm3": 5.3, "volume_Å3_per_atom": 12.79, "magnetic_order": "none", "dimensions_of_bonding": 3, "is_polar": false, "nearest_neighbours_Å": {"Ni–Si": 2.3, "Mg–Ni": 2.68}, "neighbours": {"Mg": "8 Ni (7 at 2.68 to 2.80 and 1 at 3.25 Å), 5 Si (2 at 2.80, 2 at 2.91 and 1 at 2.96 Å) and 3 Mg (1 at 2.95 and 2 at 3.19 Å) [2 more Si at 3.31 Å]", "Ni1": "3 Si at 2.30 Å, 4 Ni (2 at 2.51 and 2 at 2.61 Å) and 4 Mg (2 at 2.68 and 2 at 2.78 Å)", "Ni2": "5 Si (4 at 2.33 and 1 at 2.42 Å), 2 Ni at 2.61 Å and 4 Mg (1 at 2.79, 2 at 2.80 and 1 at 3.25 Å) [2 more Ni at 3.24 Å]", "Si1": "6 Ni (4 at 2.30 and 2 at 2.42 Å) and 6 Mg (4 at 2.91 and 2 at 2.96 Å) [icosahedron]", "Si2": "5 Ni (1 at 2.30 and 4 at 2.33 Å), 2 Si at 2.51 Å and 2 Mg at 2.80 Å [2 more Mg at 3.31 Å]"}, "lowest_mixture_of_other_formulas": [{"formula": "MgNiSi", "space_group": "Pnma", "share_of_atoms": 0.444, "formation_energy_eV_per_atom": -0.431, "structure_is_by_analogy": true}, {"formula": "Mg6Ni16Si7", "space_group": "Fm-3m", "share_of_atoms": 0.358, "formation_energy_eV_per_atom": -0.534, "structure_is_from": "the Materials Project"}, {"formula": "NiSi", "space_group": "Pnma", "share_of_atoms": 0.198, "formation_energy_eV_per_atom": -0.475, "structure_is_from": "the Materials Project"}], "energy_above_that_mixture_meV_per_atom": 24}, "notes_on_the_results": {"notes": ["The relaxed crystal is itself among the listed phases, one from Alexandria.", "No lower state came from starting with parallel spins."]}, "run_times": {"relaxation_and_ground_state": ["The learned potential PET-OMat, first guess at the structure, which DFT may not use (18 atoms): 9 s on 4 vCPUs (AMD EPYC).", "r²SCAN single point, 5 runs (18 atoms): from 16 s to 35 s (both of those: 144 k-points, spin-polarised, light settings) on 4 vCPUs (Intel Xeon), summing to 2.0 min.", "r²SCAN relaxation, 2 runs (18 atoms): 28 s (160 k-points, 6 steps) and 87 s (420 k-points, 4 steps) on 4 vCPUs (Intel Xeon).", "r²SCAN single point with band energies (18 atoms, 192 k-points, bands at 190 k-points): 35 s on 4 vCPUs (Intel Xeon 6975P-C).", "Together these used 19 vCPU-minutes."]}}